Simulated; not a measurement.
{"formula": "C10H18MnN2O8", "space_group": "P2_1/c", "property": "lattice thermal conductivity", "of": {"temperature_K": 600}, "method": {"name": "the phonons' Boltzmann equation with three-phonon, four-phonon and isotope scattering but none by spins, and wave-like tunnelling between branches, on forces from r²SCAN+rVV10", "program": "The DFT code, phono3py 4.13 and FourPhonon 1.3, with our own scripts for the force constants", "known_error": "In our tests near 300 K, some in PBEsol, crystals that were too anharmonic for this method or had imaginary modes came out at 0.3 to 4 times the measured value."}, "notes": ["An element's sites are numbered in the order in which the structure lists them.", "Wavevectors q are in the reciprocal axes of the conventional cell.", "The remaining notes are on the crystal's structure and ground state.", "Without a U, the gap in r²SCAN+rVV10 of a compound with moments on an open d shell can be several times too narrow.", "r²SCAN+rVV10 can choose the wrong magnetic order, or give one to a crystal that really has none."], "caution": "Some of these results are doubtful; see the notes after them.", "structure": {"cell": {"a": 8.387, "b": 11.926, "c": 8.032, "beta": 115.36}, "sites": [["N", "4e", 0.4284, 0.2171, 0.0145], ["H", "4e", 0.1281, 0.663, 0.7503], ["H", "4e", 0.1207, 0.7136, 0.5635], ["H", "4e", 0.165, 0.2434, 0.9316], ["H", "4e", 0.3302, 0.125, 0.4063], ["H", "4e", 0.3097, 0.6834, 0.3063], ["H", "4e", 0.3781, 0.626, 0.5292], ["H", "4e", 0.4529, 0.5647, 0.3737], ["H", "4e", 0.4724, 0.665, 0.1086], ["H", "4e", 0.5376, 0.124, 0.6072], ["Mn", "2a", 0, 0, 0], ["C", "4e", 0.0102, 0.0351, 0.3864], ["C", "4e", 0.038, 0.5772, 0.9696], ["C", "4e", 0.2693, 0.1798, -0.0142], ["C", "4e", 0.4191, 0.6431, 0.4197], ["C", "4e", 0.4568, 0.1669, 0.4781], ["O", "4e", 0.0236, 0.0792, 0.2517], ["O", "4e", 0.0844, 0.6704, 0.9331], ["O", "4e", 0.1493, 0.6454, 0.6408], ["O", "4e", 0.2389, 0.0815, 0.0158]], "relaxed_in": "r²SCAN+rVV10", "starting_structure": "a measured one from the Crystallography Open Database"}, "values": {"conductivity_W_per_m_K": null}, "ground_state": {"method": "r²SCAN+rVV10", "program": "dft", "energy_above_hull_meV_per_atom": 182, "magnetic_order": "antiferromagnetic"}, "notes_on_the_results": {"notes": ["The conductivity isn't settled, since at 600 K the calculated widths of its phonons are on average 66.5% of their frequencies, counting none as over 100%, and we trust this perturbation theory only up to 8%. Without four-phonon scattering, whose calculated rates are unsure once they are so high, the mean width would be 11.7%. The fitted force constants give no imaginary phonon.", "Much of the heat would pass by tunnelling between modes, which this method overestimates in a crystal of weakly bound layers, chains or molecules. The solution itself came to 5.68 W/(m K), as a mean over directions. That and the figures below may be far off, and count as no values. In our tests, crystals that were too anharmonic mostly came out at 0.4 to 0.9 times their measured conductivities, but CuI at 4 times. The force constants were fitted to the forces in 36 randomly displaced supercells, with Born charges found by perturbation theory with PBEsol+U, on the crystal as relaxed in that, with a U of 3.9 eV on Mn.", "By direction, the solution came to 5.65 W/(m K) along a, 5.35 along b and 6.63 along c, and its principal values are 4.94, 5.35 and 6.73. The lowest lies 14° from the normal to b and c. The lowest isn't settled, since much of it is tunnelling between modes, which this method overestimates across weakly bound layers or chains. The middle principal value, 5.35, may be too high, since 100% of it is tunnelling between modes, which this method overestimates across weakly bound chains or molecules.", "The forces are those of the antiferromagnetic state that was calculated, at 0 K. Its spins then have less symmetry than the crystal, so the fit averages the force constants over their domains, and misses the harmonic forces by 0.4%. Heat that the spins carry is left out, and so is their scattering of phonons. That scattering would lower the lattice's part, above all where the spins are disordered. In our test at 300 K, MnF₂, MnO and MnTe, and NiO and Fe₂O₃ with a U, came out at 0.7 to 1.4 times their measured conductivities, but Cr₂O₃ at 3.4 times.", "The heat capacity is 2.77 MJ/(m³ K). In displacements as large as classical thermal motion's, the cubic forces are 20% of the harmonic ones. The strongest bonds set that figure, which says little of a loosely held atom. Over all the modes, most of which carry little heat, the phonons' widths are on average 66.5% of their frequencies, and would be 11.7% without four-phonon scattering. Four-phonon collisions make 69% of the scattering of those that carry the heat.", "Half of the heat is carried by phonons below 316 cm⁻¹, and nine tenths below 1556, in a spectrum that reaches 3301 and whose widest gap runs from 1809 to 3022. Half is carried by free paths of over 0.09 nm, in modes that hold 1.8% of the heat capacity. Half is carried by phonons that are faster than 1.4 km/s, and half by those that live longer than 0.09 ps. These medians follow whichever modes still carry the heat, so more scattering can raise them.", "By frequency, in steps of 200 cm⁻¹ from zero, the shares of the heat are 43, 26, 8, 6, 3, 0, 0 and 11%, with 3% above 1600. By branch, counted from the lowest at each wavevector, the first 6 carry 12, 15, 3, 0, 1 and 1%, and the other 228 together 68%.", "These are the 8 modes with the largest shares of the heat on this mesh of 45 wavevectors, each with its number of equivalent wavevectors, its frequency, speed and lifetime, and their joint share: branch 2 at q = (0, 1/3, 0), ×2, 22 cm⁻¹, 2.1 km/s, 0.47 ps, 10.5%; branch 1 at q = (0, 0, 1/5), ×2, 18 cm⁻¹, 2.2 km/s, 0.28 ps, 5.7%; branch 186 at q = (0, 0, 1/5), ×2, 1576 cm⁻¹, 2.4 km/s, 0.63 ps, 4.2%; branch 1 at q = (0, 1/3, 1/5), ×4, 23 cm⁻¹, 1.7 km/s, 0.14 ps, 3.4%; branch 2 at q = (0, 0, 1/5), ×2, 20 cm⁻¹, 1.7 km/s, 0.26 ps, 3.3%; branch 1 at q = (0, 1/3, 0), ×2, 21 cm⁻¹, 2.0 km/s, 0.09 ps, 1.8%; branch 70 at q = (1/3, 1/3, 1/5), ×4, 355 cm⁻¹, 1.5 km/s, 0.10 ps, 1.4%; branch 81 at q = (1/3, 1/3, −1/5), ×4, 397 cm⁻¹, 1.7 km/s, 0.08 ps, 1.3%. The modes nearest Γ also stand for the longer waves that the mesh misses, so their shares, and those of the lowest frequencies, depend on the mesh. The four-phonon rates are sampled at random, so the lifetime and share of a mode that is scattered mostly that way can be far off.", "It would be 1% higher without four-phonon scattering, the same with one isotope of each element, and the same by relaxation times, which treat every collision as resisting the flow. Tunnelling between modes gives 100% of it, or 5.7 W/(m K), which is left out of the shares of the heat above. In grains of 100 nm, whose walls scatter every phonon, it is 5.68 W/(m K), or 100% as much. That includes 5.7 W/(m K) of tunnelling, which was calculated again with the walls' scattering added to the modes' widths. Of the heat in those grains, tunnelling aside, half is carried below 316 cm⁻¹ and nine tenths below 1556, and the lowest three branches carry 30%. Tunnelling isn't calculated again for the mean values without four-phonon scattering and with one isotope of each element, but is held at 5.7 W/(m K).", "By the fitted force constants, the lowest optical mode at Γ is 43 cm⁻¹, with 46% of its kinetic energy on C (14% on C5 and 11% on C4), 31% on O (13% on O2 and 11% on O1) and 12% on H; and the lowest mode of the waves that double the cell, at q = (0, 1/2, 0), is 29 cm⁻¹, with 38% of its kinetic energy on C, 36% on O (12% on O2) and 10% on Mn. Under 40 cm⁻¹ the fit can be off by tens of cm⁻¹, and can hide a weak instability. A mode can be low because its atoms are heavy, so these shares needn't show which atom is held most loosely.", "At 600 K its phonons are strongly damped. Heat then also shifts their frequencies, which is left out, and can change the value by a third or more. The widths and the four-phonon share may be too high, and the conductivity too low, since the crystal has stiff bonds, with phonons up to 3301 cm⁻¹, and where such bonds swing, as in a molecular ion, this method can overstate four-phonon scattering. Hydrogen's zero-point motion is large, and its effect on the force constants is left out. In our test, r²SCAN gave LiH 1.5 times its measured conductivity, and NaH 3 times a pressed pellet's.", "In its harmonic spectrum, by frozen waves, a mode at Γ or on the zone's boundary is too soft, beside the calculation's noise, to be sure of its frequency or that it's real.", "The remaining notes are on the crystal's structure and ground state.", "The crystal's relaxation moved far from the starting structure.", "The spins lie 7.2 Å or more apart and hardly couple, so they would be paramagnetic at all but the lowest temperatures."]}, "run_times": {"this_property": ["Drawing of randomly displaced supercells: 64 s on 4 vCPUs (AMD EPYC).", "r²SCAN+rVV10 single point, 40 runs (spin-polarised): from 36 s (468 atoms, 1 k-point) to 9.2 min (780 atoms, 2 k-points) on 16 vCPUs, summing to 2.1 h.", "PBEsol+U single point (156 atoms, 12 k-points, spin-polarised): 40 s on 16 vCPUs (Intel Xeon).", "PBEsol+U relaxation, 2 runs (156 atoms, spin-polarised): 82 s (24 k-points, 2 steps) and 6.7 min (12 k-points, 14 steps) on 16 vCPUs (Intel Xeon).", "PBEsol+U single point with band energies, 2 runs (156 atoms, 24 k-points, spin-polarised): 4.7 min (bands at 50 k-points) and 4.9 min (bands at 29 k-points) on 16 vCPUs (Intel Xeon).", "PBEsol+U DFPT permittivity and Born charges with their ground state (156 atoms, 12 k-points, further k-points of its own for the field's response, spin-polarised): 4.9 min on 16 vCPUs (Intel Xeon).", "phono3py and FourPhonon, phonon Boltzmann transport with three-phonon scattering and randomly sampled four-phonon processes, after a fit of force constants to given forces (78 atoms, 45 three-phonon q-points): 48 min on 16 vCPUs (Intel Xeon).", "Together these used 53 vCPU-hours."]}}